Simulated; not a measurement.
{"formula": "C10H16N2O8", "space_group": "P-1", "property": "effective masses", "method": {"name": "r²SCAN+rVV10 without spin–orbit coupling or phonons, as the bare bands' conductivity masses, averaged over each edge's carriers at 300 K", "program": "The DFT code and BoltzTraP2 26.3.1"}, "notes": ["A carrier's mass is the harmonic mean over directions.", "The distance to the next band is the least at one k-point, among the states within 0.1 eV of the edge.", "Values are capped at 50 mₑ. A heavier mass is only rough, and the interpolation's noise can make it far too light.", "Coordinates of k are in the reciprocal axes of the conventional cell.", "The remaining notes are on the crystal's structure and ground state.", "In a crystal of molecules, the gap in r²SCAN+rVV10 was typically 35 to 45% narrower than by G₀W₀ in our tests."], "caution": "Some of these results are doubtful; see the notes after them.", "values": {"electron_mass_mₑ": 4.7, "electron_masses_by_direction_mₑ": {"at 18° from the normal to the bc plane": 2.1, "at 17° from b": 6.1, "normal to the ab plane": "over 50"}, "electron_density_of_states_mass_mₑ": 6.3, "effective_density_of_conduction_states_at_300_K_per_cm3": 3.9e+20, "conduction_bottom_at": "zone-boundary point k = (0.5, 0, 0)", "distance_to_the_next_conduction_band_eV": 0.54, "hole_mass_mₑ": 9.5, "hole_masses_by_direction_mₑ": {"at 20° from [101]": 5.7, "at 6° from [10−1]": 9.2, "at 4° from the normal to the ac plane": 32}, "hole_density_of_states_mass_mₑ": 10, "effective_density_of_valence_states_at_300_K_per_cm3": 8.5e+20, "valence_top_at": "zone-boundary point k = (0, 0.5, −0.5)", "distance_to_the_next_valence_band_eV": 0.02}, "structure": {"cell": {"a": 5.734, "b": 6.216, "c": 8.76, "alpha": 91.97, "beta": 96.36, "gamma": 105.37}, "sites": [["C", "2i", 0.0323, 0.2576, 0.3248], ["C", "2i", 0.1521, 0.2966, 0.7012], ["C", "2i", 0.2585, 0.2609, 0.4256], ["C", "2i", 0.3082, 0.2754, 0.5793], ["C", "2i", 0.4184, 0.9796, 0.0634], ["H", "2i", 0.1414, 0.7658, 0.4953], ["H", "2i", 0.196, 0.7105, 0.1557], ["H", "2i", 0.2018, 0.6731, 0.9651], ["H", "2i", 0.2725, 0.0618, 0.0447], ["H", "2i", 0.4067, 0.2573, 0.3594], ["H", "2i", 0.4432, 0.6574, 0.0935], ["H", "2i", 0.4942, 0.2821, 0.6249], ["H", "2i", 0.4758, 0.9593, 0.8249], ["O", "2i", 0.0395, 0.2712, 0.1858], ["O", "2i", 0.0792, 0.7488, 0.3343], ["O", "2i", 0.1719, 0.7618, 0.6156], ["O", "2i", 0.2549, 0.3575, 0.8346], ["N", "2i", 0.3067, 0.7362, 0.0682]], "relaxed_in": "r²SCAN+rVV10", "starting_structure": "a measured one from the Crystallography Open Database"}, "ground_state": {"method": "r²SCAN+rVV10", "program": "dft", "energy_above_hull_meV_per_atom": 161, "magnetic_order": "none"}, "notes_on_the_results": {"notes": ["Electrons, whose edge lies at the zone-boundary point k = (0.5, 0, 0): 2.10 mₑ at 18° from the normal to the bc plane, 6.12 at 17° from b and 490 normal to the ab plane, with a harmonic mean of 4.67. Their density-of-states mass, with all bands and valleys, is 6.26 mₑ. At the edge's own wavevector, the next band lies 0.83 eV higher. Among the states within 0.1 eV of the edge, that vertical distance falls to about 0.54 eV.", "HSE06 puts the conduction bottom at zone-boundary point k = (0.5, 0, −0.5), so the electrons' masses may differ from these.", "HSE06 puts the valence top at zone-boundary point k = (0.5, 0, −0.5), so the holes' masses may differ from these.", "The remaining notes are on the crystal's structure and ground state.", "Its volume ends 5% smaller than in the measured structure from which it began. The calculation leaves out thermal and zero-point expansion."], "on_the_method": {"known_error": "We have no test on crystals of molecules or on bands as narrow as its electrons' and holes', whose masses depend strongly on the functional, and whose real carriers often hop as small polarons."}}, "run_times": {"this_property": ["r²SCAN+rVV10 single point with band energies, 5 runs (36 atoms, 40 k-points): from 7 s (bands at 7 k-points) to 17 s (bands at 320 k-points) on 16 vCPUs (AMD EPYC), summing to 66 s.", "BoltzTraP2, band interpolation and Boltzmann transport (36 atoms, 9 bands, 362 irreducible k-points): 13 s on 4 vCPUs (AMD EPYC).", "Together these used 18 vCPU-minutes."]}}